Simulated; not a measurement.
{"formula": "Tl2SrCr2O8", "space_group": "R-3m", "property": "refractive index and optical absorption", "method": {"name": "r²SCAN by independent particles, moved to HSE06's gap, without excitons, local fields, phonons or spin–orbit coupling", "program": "dft", "known_error": "In our tests on 54 crystals with direct gaps over 1.2 eV, it missed the refractive index measured below the gap by 3% on average, while Abbe numbers were about a quarter too high, and absorption near the edge was often only half the measured."}, "notes": ["If p, d or f levels of Tl form a band edge, spin–orbit coupling mixes them, which can shrink the spread between polarisations.", "The chromate ion also absorbs light below this gap, by an excitation within the ion, so the gap is no edge of absorption. The onsets and the Abbe number are then too high, and the index too low.", "The onsets share the error of HSE06's gap. We have no test on chromates, and in our tests on 35 oxides of other early transition metals with wide gaps, HSE06 lay 1.0 eV above the measured edge of absorption on average.", "Coordinates of k are in the reciprocal axes of the conventional cell.", "The remaining notes are on the crystal's structure and ground state.", "In a chromate or an alkali metal's vanadate, the gap in r²SCAN can be too wide, as four were by 15 to 23% in our tests."], "values": {"refractive_index_at_long_wavelengths": 2.21, "electronic_permittivity": 4.88, "refractive_index_at_589_nm": 2.32, "refractive_index_at_589_nm_by_polarisation": {"across c": 2.33, "along c": 2.31}, "birefringence_at_long_wavelengths": 0.001, "birefringence_at_589_nm": 0.012, "abbe_number": 14, "onset_of_direct_absorption_at_1_per_μm_eV": 3.59, "onset_above_band_gap_eV": 0.07, "onset_of_direct_absorption_at_10_per_μm_eV": 3.67, "direct_absorption_at_589_nm_per_μm": 0, "efficiency_of_an_ideal_solar_cell_0.5_μm_thick_by_direct_absorption_percent": 0.9}, "structure": {"cell": {"a": 5.695, "c": 21.913}, "sites": [["Tl", "6c", 0, 0, 0.2009], ["Sr", "3a", 0, 0, 0], ["Cr", "6c", 0, 0, 0.3966], ["O", "6c", 0, 0, 0.3222], ["O", "18h", 0.1576, 0.8424, 0.5787]], "relaxed_in": "r²SCAN", "starting_structure": "a calculated one from the Materials Cloud three-dimensional crystals database, as copied in the data set Massive Atomic Diversity"}, "ground_state": {"method": "r²SCAN", "program": "dft", "energy_above_hull_meV_per_atom": 2, "magnetic_order": "none"}, "notes_on_the_results": {"notes": ["Every transition is moved up by 0.80 eV, which makes the least direct gap 3.59 eV, as in HSE06. The band gap in HSE06 is 3.52 eV, and without phonons nothing is absorbed between the two.", "The transition across r²SCAN's least direct gap, at the zone-boundary point k = (0.5, 0, 0.5), is allowed: its Kane energy 2|p|²/m is 1.03 eV, as a mean over polarisations (1.5 across c and 0.00 along c).", "Some polarisation reaches 1 per μm at 3.59 eV, and at 3.72 eV all of them do, a spread of 0.13 eV. By axis, it is first reached at 3.59 eV across c and 3.72 eV along c.", "Up to 11 eV, the mean ε₂, smoothed by 0.1 eV, has peaks of 7.0 at 4.5 eV, 7.5 at 6.4 eV, 8.5 at 7.7 eV and 3.8 at 9.5 eV."]}, "run_times": {"this_property": ["HSE06 single point with band energies (13 atoms, 4×4×4 k-mesh, bands at 1 k-point): 17 s on 16 vCPUs (AMD EPYC).", "r²SCAN single point with independent-particle optics (13 atoms, 108 k-points, 114 bands, k·p interpolation between the k-points): 46 s on 4 vCPUs (AMD EPYC).", "r²SCAN single point with independent-particle optics (13 atoms, 108 k-points, 1 k-point for the optics, 37 empty bands): 13 s on 4 vCPUs (AMD EPYC).", "Together these used 8.5 vCPU-minutes."]}}